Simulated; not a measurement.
{"formula": "Ba2TaVO6", "space_group": "I4/mmm", "property": "band gap", "method": {"name": "HSE06, without phonons or spin–orbit coupling, but for the values that name the coupling", "program": "dft", "known_error": "In our tests on seven magnetic oxides of Ti or V, HSE06's gap was 0.9 to 2.2 eV wider than the measured one."}, "notes": ["Whether the gap is direct is judged in the zone of the magnetic cell, which is twice as large as the crystal's primitive cell and folds its bands.", "HSE06 can hold up moments and open a false gap in a compound that is really a metal, as many with one d electron or a mixed valence are.", "That is with the moments along c, and is only an estimate, since a magnet's band edges may be other states in the two methods.", "The remaining notes are on the crystal's structure and ground state.", "r²SCAN+U can choose the wrong magnetic order, or give one to a crystal that really has none.", "With a U, an order of the d orbitals can distort a crystal far more than it really does."], "caution": "The crystal's structure or ground state is in some doubt; see the notes after the results.", "structure": {"cell": {"a": 5.687, "c": 8.227}, "sites": [["Ba", "4d", 0, 0.5, 0.25], ["Ta", "2a", 0, 0, 0], ["V", "2b", 0, 0, 0.5], ["O", "4e", 0, 0, 0.2422], ["O", "8h", 0.2492, 0.2492, 0]], "relaxed_in": "r²SCAN+U (U = 1 eV on V)", "starting_structure": "a calculated one from the Alexandria database"}, "values": {"band_gap_eV": 2.03, "gap_type": "indirect", "least_direct_gap_eV": 2.06, "band_gap_with_spin_orbit_eV": 2.03, "sizes_of_the_largest_moments_within_atomic_spheres_μB": {"V": 1.53}}, "ground_state": {"method": "r²SCAN+U", "program": "dft", "energy_above_hull_meV_per_atom": 0, "band_gap_eV": 0.75, "band_gap_with_spin_orbit_eV": 0.75, "magnetic_order": "antiferromagnetic"}, "notes_on_the_results": {"notes": ["Spin–orbit coupling doesn't change the gap in r²SCAN+U on this structure, and so is taken not to change HSE06's.", "The remaining notes are on the crystal's structure and ground state.", "The crystal's relaxation began in space group Fm-3m with 10 atoms in the primitive cell, and didn't keep that symmetry.", "The lowest calculated mixture of competing phases rests on the fitted energy of V, with which that metal's compounds are usually off by 0.1 eV for each of its atoms, and seldom by over 0.3. Alloys and other metal-rich compounds of V are left out in r²SCAN+U, and one of them might lower the mixture.", "Against the structure on which the magnetic orders were first compared, the lowest one's relaxation strains the crystal by up to 1.6%."]}, "run_times": {"this_property": ["HSE06 single point (20 atoms, 32 k-points, spin-polarised): 24 s on 16 vCPUs (AMD EPYC)."]}}